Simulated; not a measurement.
{"formula": "InSbTe2", "space_group": "R3m", "property": "Seebeck coefficient against doping and temperature", "of": {"carriers": "electrons"}, "method": {"name": "Boltzmann equation at a constant relaxation time, on HSE06's bands with spin–orbit coupling, as our own script fitted them to its levels and r²SCAN's", "program": "The DFT code and BoltzTraP2 26.3.1", "known_error": "In our tests on five undoped semimetals at 300 K, it had the wrong sign in two, and missed the measured coefficients by 8 to 79 μV/K, while it gave another, Fe₂VAl, a false gap of about 1 eV. In later tests with the DFT code on ScAs and WSi₂, whose bands overlap by over 1 eV, it had the right signs, and missed their small coefficients by up to 7 μV/K. Our only test on a doped crystal whose bands overlap by over 0.1 eV in r²SCAN was Cu₃SbSe₄, which is really a semiconductor, and there it missed measured coefficients by up to 370 μV/K. Our checks add no k-points between the lines that a note describes, so a value can occasionally be off by several times what they show, above all where many bands cross near an edge, as in a supercell."}, "notes": ["Each mass is that of one parabolic band with as many electrons and the same conductivity or Seebeck coefficient. Those are of the electrons alone, and count the undoped crystal's own among them.", "The values without an axis are for grains of all orientations side by side.", "While one sign of carrier conducts, the coefficient depends on how the relaxation time changes with energy, and not on its length. The second set of values has scattering in proportion to the density of states, which in doped crystals missed measurements by more, nearly always falling short, and sometimes had the wrong sign. Among undoped semimetals it had the measured sign in CoSi, NbP, NbAs, TaAs and ScAs, but on r²SCAN's bands not in Fe₂VAl.", "Doping only moves the Fermi level in the static crystal's bands, which is crude at 10²¹ per cm³. Phonon drag and polarons are left out, and whether the crystal can be so doped or so heated isn't calculated."], "caution": "Some of these results are doubtful; see the notes after them.", "structure": {"cell": {"a": 4.329, "c": 24.197}, "sites": [["In", "3a", 0, 0, 0], ["Sb", "3a", 0, 0, 0.1735], ["Te", "3a", 0, 0, 0.5848], ["Te", "3a", 0, 0, 0.7681]], "relaxed_in": "r²SCAN+rVV10", "starting_structure": "a calculated one from the Alexandria database"}, "values": {"net_doping_per_cm3": [1e+18, 1e+19, 1e+20, 1e+21], "seebeck_coefficient_microvolt_per_K": {"300 K": [-11, -24, -56, -39], "600 K": [7, -7, -94, -76], "900 K": [2, -8, -90, -106]}, "seebeck_coefficient_with_scattering_by_density_of_states_microvolt_per_K": {"300 K": [-13, -19, -17, -5], "600 K": [-5, -9, -26, -10], "900 K": [0, -2, -19, -17]}, "seebeck_coefficient_by_axis_microvolt_per_K": {"a": {"300 K": [10, -3, -50, -41], "600 K": [37, 23, -78, -79], "900 K": [33, 23, -65, -111]}, "c": {"300 K": [-47, -59, -63, -37], "600 K": [-43, -56, -113, -72], "900 K": [-48, -58, -122, -100]}}, "conductivity_over_relaxation_time_1e18_per_ohm_m_s": {"300 K": [7.8, 8.0, 15, 120], "600 K": [12, 12, 17, 120], "900 K": [20, 20, 23, 110]}, "conductivity_over_relaxation_time_by_axis_1e18_per_ohm_m_s": {"a": {"300 K": [7.5, 7.6, 12, 98], "600 K": [12, 12, 14, 95], "900 K": [18, 18, 19, 92]}, "c": {"300 K": [8.2, 9.0, 22, 170], "600 K": [14, 14, 24, 170], "900 K": [23, 23, 30, 160]}}, "undoped_seebeck_coefficient_microvolt_per_K": {"300 K": -9, "600 K": 9, "900 K": 3}, "undoped_seebeck_coefficient_with_scattering_by_density_of_states_microvolt_per_K": {"300 K": -12, "600 K": -4, "900 K": 1}, "undoped_seebeck_coefficient_by_axis_microvolt_per_K": {"a": {"300 K": 11, "600 K": 38, "900 K": 34}, "c": {"300 K": -46, "600 K": -41, "900 K": -47}}, "undoped_conductivity_over_relaxation_time_1e18_per_ohm_m_s": {"300 K": 7.8, "600 K": 12, "900 K": 20}, "undoped_conductivity_over_relaxation_time_by_axis_1e18_per_ohm_m_s": {"a": {"300 K": 7.5, "600 K": 12, "900 K": 18}, "c": {"300 K": 8.2, "600 K": 14, "900 K": 23}}, "undoped_carriers_of_each_sign_per_cm3": {"300 K": 2.4e+19, "600 K": 4.1e+19, "900 K": 7.1e+19}, "fermi_level_above_the_conduction_band_bottom_eV": {"300 K": [0.06, 0.07, 0.17, 0.46], "600 K": [0.06, 0.07, 0.15, 0.45], "900 K": [0.06, 0.07, 0.13, 0.42]}, "conductivity_mass_in_electron_masses": {"300 K": [0.19, 0.19, 0.2, 0.23], "600 K": [0.2, 0.2, 0.21, 0.24], "900 K": [0.21, 0.21, 0.22, 0.25]}, "seebeck_mass_in_electron_masses": {"300 K": [0.46, 0.46, 0.52, 1.3], "600 K": [0.55, 0.56, 0.65, 1.3], "900 K": [0.74, 0.74, 0.81, 1.3]}, "highest_power_factor_over_relaxation_time_1e10_W_per_m_K2_s": {"300 K": 19, "600 K": 69, "900 K": 130}, "doping_at_that_power_factor_per_cm3": {"300 K": 1e+21, "600 K": 1e+21, "900 K": 1e+21}, "seebeck_coefficient_at_that_power_factor_microvolt_per_K": {"300 K": -39, "600 K": -76, "900 K": -106}, "with_a_coefficient_of_at_least_100_microvolt_per_K": {"highest_power_factor_over_relaxation_time_1e10_W_per_m_K2_s": {"600 K": 48}, "doping_at_that_power_factor_per_cm3": {"600 K": 4e+20}, "seebeck_coefficient_at_that_power_factor_microvolt_per_K": {"600 K": -101}}, "overlap_of_these_bands_eV": 0.2}, "ground_state": {"method": "r²SCAN+rVV10", "program": "dft", "energy_above_hull_meV_per_atom": 135, "magnetic_order": "none"}, "notes_on_the_results": {"notes": ["The bands are r²SCAN's, corrected by a fit to HSE06's own levels at 54 k-points. Near the edges the fit misses a point that is left out of it by about 6 meV, on average.", "The bands have an overlap of 0.20 eV, against an overlap of 0.23 eV in r²SCAN with spin–orbit coupling. A narrow gap or an overlap can change much with the method, and these results with it.", "Within 0.3 eV of their bottom, the conduction bands have minima at a point near k = (0.19, 0.41, 1) (6 valleys, in one spin–orbit branch), at a point near k = (0.19, 0.41, 1) (6 valleys, in one spin–orbit branch, 0.20 eV higher) and at a point near k = (0.45, 0, 0.92) (6 valleys, in one spin–orbit branch, 0.24 eV higher). Here k is in the reciprocal axes of the conventional cell. Valleys with a barrier of under 15 meV between them count as one. Where the coupling parts the spins, a valley that is named for a point may lie beside it. Where two bands cross, the interpolation can make the crossing look like a valley.", "The sums count the calculated bands' states within 1.2 eV of the band edges, with BoltzTraP2's limit on the Fermi function's argument (fd._FD_XMAX) set to 60. For the second set, our script finds the mean squared velocity at each energy in bins of 0.005 meV, on up to eight randomly shifted k-meshes.", "BoltzTraP2 interpolated the bands from 4,209 k-points that symmetry leaves distinct, and misses further points near the edges by about 1 meV. The crystal's lattice planes lie up to 8.1 Å apart, so each k-point near a band edge was put on a line of 16 across the zone, at right angles to those planes. As a check, the sums were repeated with lines of half as many, and with a Fourier series that is smoother from one line to the next, and on a coarser mesh of the interpolated bands, each time with other random shifts. That changes the given tables of Seebeck coefficients and conductivities by 2% or less, with a coefficient's size taken as at least 86 μV/K and at most 500.", "If the real crystal has a gap, even HSE06 may leave it too narrow or closed, since the structure was relaxed without one, which can move the bonds that set it.", "The undoped crystal's own electrons and holes change the coefficient by 10 μV/K or more up to 10²⁰ per cm³ at 300 K, up to 10²⁰ at 600 K and up to 10²⁰ at 900 K, and the second set's often at heavier doping and lower temperature too. Those values, of which some even have their sign reversed, hang on the overlap, and on giving electrons and holes the same relaxation time.", "The undoped values hang on the overlap, and the coefficient above all on the assumption that electrons and holes have the same relaxation time. At 600 K the two sets disagree even in its sign, so the bands alone don't settle it.", "The highest power factor is sought among the dopings of 10¹⁷ to 10²¹ per cm³ that give the coefficient the carriers' own sign, and leave the Fermi level within 0.5 eV of the overlap. At 300, 600 and 900 K it is still rising at one of those limits. At 300 and 600 K its coefficient is under 100 μV/K in size, so the carriers' own conduction of heat would leave a poor thermoelectric.", "The remaining notes are on the crystal's structure and ground state.", "Another structure of this formula, one built by analogy with a form of TlSbTe₂, in space group R-3m, lies 47 meV per atom below the crystal."]}, "run_times": {"this_property": ["r²SCAN single point, 2 runs (4 atoms): 8 s (81 k-points) and 52 s (2,025 k-points) on 4 vCPUs (Intel Xeon).", "r²SCAN single point with band energies, 3 runs (4 atoms, 392 k-points): from 11 s (bands at 15 k-points) to 19 s (bands at 180 k-points) on 4 vCPUs (Intel Xeon), summing to 44 s.", "r²SCAN single point with band energies (4 atoms, 392 k-points, bands at 611 k-points): 15 s on 16 vCPUs (Intel Xeon).", "r²SCAN+SOC single point with band energies, 8 runs (4 atoms, 400 k-points): from 13 s (bands at 42 k-points) to 49 s (bands at 134 k-points) on 16 vCPUs, summing to 3.5 min.", "r²SCAN+SOC single point with band energies, 2 runs (4 atoms, 400 k-points, bands at 8 k-points): 16 to 33 s each on 4 vCPUs (Intel Xeon).", "Gaussian-process model of a hybrid's correction to the bands, 3 runs: 2 to 3 s each on 4 vCPUs (AMD EPYC), summing to 8 s.", "HSE06+SOC single point with band energies, 2 runs (4 atoms, 49 k-points, light settings): 1.7 min (bands at 26 k-points) and 2.5 min (bands at 20 k-points) on 16 vCPUs (Intel Xeon).", "r²SCAN+SOC single point with band energies, 16 runs (4 atoms, 400 k-points): from 35 s (bands at 216 k-points) to 4.6 min (bands at 217 k-points) on 16 vCPUs (Intel Xeon), summing to 28 min.", "BoltzTraP2, band interpolation and Boltzmann transport, 3 runs (4 atoms, 10 bands): from 3.8 min (2,889 irreducible k-points) to 8.6 min (4,209 irreducible k-points) on 16 vCPUs (AMD EPYC), summing to 17 min.", "BoltzTraP2, band interpolation and Boltzmann transport (4 atoms, 10 bands, 4,209 irreducible k-points): 3.0 min on 4 vCPUs (Intel Xeon).", "BoltzTraP2, band interpolation and search for valleys (4 atoms, 10 bands, 755 irreducible k-points): 40 s on 4 vCPUs (Intel Xeon).", "Together these used 15 vCPU-hours."]}}